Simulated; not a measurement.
{"formula": "TlH2PO4", "space_group": "P2_1/c", "property": "relaxed structure and formation energy", "method": {"name": "r²SCAN", "program": "our DFT code", "known_error": "On oxides and halides in our tests, it missed measured formation enthalpies by 0.07 eV per atom and volumes by 1% on average. Its competing phases and elements may have used any of our builds. Put on one zero, their energies agreed within 0.13 meV per atom in nine of ten, but about one magnetic run in fifty ended in another state."}, "notes": ["A learned potential took the relaxation's first steps, and DFT finished it. No distortion of lower symmetry was looked for, except any that an order of spins or orbitals brings, so the crystal may be unstable against one.", "The values with spin–orbit coupling rest on a further run, with no atom moved. All the others leave it out. In our tests on six compounds, our DFT code and VASP differed by 0.01 eV per atom on average in the coupling's effect on the formation energy.", "The hull is built from a list of measured and predicted phases of these elements, in the same method. Most of those were relaxed by a learned potential and then loosely by DFT, which in a few left the potential's cell as it was.", "Without spin–orbit coupling, which lowers free atoms of Tl, Pb, Bi and Po, the cohesive energy is too high.", "The formation energy leaves out zero-point energy, which matters with so much hydrogen.", "A label such as H1 counts that element's sites, in the structure's order.", "The formation energy is relative to hcp Tl, H₂ molecules, black P (measured enthalpies usually start from red P or else from white P, which lies higher) and O₂ molecules.", "The relaxed crystal is itself among the listed phases, one from the Materials Project.", "The gap in r²SCAN is typically 20 to 30% too narrow, by our tests.", "With spin–orbit coupling a gap in r²SCAN is usually too narrow, so it needn't be nearer the real one than the gap without."], "values": {"formation_energy_eV_per_atom": -1.661, "energy_above_hull_meV_per_atom": 6, "cohesive_energy_eV_per_atom": 4.35, "band_gap_eV": 4.72, "gap_is_direct": false, "least_direct_gap_eV": 4.75, "density_g_per_cm3": 4.87, "volume_Å3_per_atom": 12.84, "magnetic_order": "none", "formation_energy_with_spin_orbit_eV_per_atom": -1.636, "band_gap_with_spin_orbit_eV": 4.46, "least_direct_gap_with_spin_orbit_eV": 4.49, "dimensions_of_bonding": 3, "is_polar": false, "nearest_neighbours_Å": {"H–O": 1.03, "P–O": 1.52, "Tl–O": 2.82}, "neighbours": {"Tl": "8 O at 2.82 to 3.38 Å [1 more O at 3.60 Å]", "H1 and H2": "2 O at 1.20 Å (180° apart)", "H3": "1 O at 1.03 Å, facing 1 O at 1.50 Å (O–H···O 176°)", "P": "4 O (1 at 1.52, 2 at 1.54 and 1 at 1.58 Å)", "O1": "1 H at 1.20 Å, 1 P at 1.54 Å and 2 Tl at 3.00 and 3.03 Å", "O2": "1 H at 1.50 Å (bonded to another atom), 1 P at 1.52 Å and 2 Tl at 2.91 and 2.92 Å", "O3": "1 H at 1.03 Å, 1 P at 1.58 Å and 2 Tl at 2.94 and 3.15 Å", "O4": "1 H at 1.20 Å, 1 P at 1.54 Å and 2 Tl at 2.82 and 3.38 Å"}, "shortest_distances_of_other_pairs_Å": {"Tl–P": 3.54}, "lowest_mixture_of_other_formulas": [{"formula": "TlH5P2O8", "space_group": "C2/c", "share_of_atoms": 0.8, "formation_energy_eV_per_atom": -1.644, "structure_is_from": "the Materials Project"}, {"formula": "Tl3PO4", "space_group": "P6_3", "share_of_atoms": 0.2, "formation_energy_eV_per_atom": -1.68, "structure_is_from": "the Materials Project"}], "energy_above_that_mixture_meV_per_atom": -9}, "measured": ["Measured: density 4.726 g/cm³ (monoclinic).", "Measured: volume 13.16 Å³/atom (diffraction).", "Measured: volume 13.37 Å³/atom (300 K, diffraction)."], "structure": {"cell": {"a": 6.49, "b": 4.51, "c": 14.058, "beta": 92.95}, "sites": [["Tl", "4e", 0.231, 0.0166, 0.3712], ["H", "2a", 0, 0, 0], ["H", "2b", 0.5, 0, 0], ["H", "4e", 0.2634, 0.5264, 0.1827], ["P", "4e", 0.2642, 0.5155, 0.6207], ["O", "4e", 0.1182, 0.6589, 0.5438], ["O", "4e", 0.162, 0.2275, 0.1761], ["O", "4e", 0.3341, 0.7287, 0.192], ["O", "4e", 0.4599, 0.102, 0.0755]], "relaxed_in": "r²SCAN", "before_relaxation": {"source": "a calculated one from the Materials Project", "space_group": "P2_1/c", "cell": {"a": 6.565, "b": 4.629, "c": 14.64, "beta": 91.81}, "sites": [["Tl", "4e", 0.2351, 0.0022, 0.3678], ["H", "2a", 0, 0, 0], ["H", "2b", 0.5, 0, 0], ["H", "4e", 0.2603, 0.5246, 0.177], ["P", "4e", 0.2605, 0.5175, 0.6191], ["O", "4e", 0.1106, 0.6515, 0.5463], ["O", "4e", 0.1683, 0.2217, 0.1768], ["O", "4e", 0.3289, 0.7249, 0.1854], ["O", "4e", 0.4571, 0.0945, 0.0736]]}}, "notes_on_the_results": {"notes": ["Its formula gives only the ratio of its atoms. Judged by their distances, some form H3PO4 and HPO4 groups.", "Through its 8 O, Tl shares edges with 1 Tl and 2 P, and corners with 6 Tl and 4 P. Through its 4 O, P shares edges with 2 Tl, and corners with 4 Tl.", "The crystal lies 6 meV per atom above another structure of this formula, a measured one (COD 2103432) in space group P-1. That structure has a formation energy of −1.667 eV per atom and 13.1 Å³ per atom, and is listed with 64 atoms in its primitive cell. On its own mesh of k-points, that structure's gap is 4.6 eV in r²SCAN.", "No moments survive from a start with parallel spins.", "The band gap is indirect, from a point near k = (0, 0.4, 0) to the zone-boundary point k = (0, 0.5, 0). At their nearest, the two edges' k-points lie 0.14 Å⁻¹ apart. The least direct gap lies at a point near k = (0, 0.48, 0). Here k is in the reciprocal axes of the conventional cell."]}, "run_times": {"relaxation_and_ground_state": ["The learned potential PET-MAD, first guess at the structure, which DFT may not use (32 atoms): 19 s on 4 vCPUs (AMD EPYC).", "Our DFT code, r²SCAN single point (32 atoms, 24 k-points, spin-polarised): 11 s on 16 vCPUs (AMD EPYC).", "Our DFT code, r²SCAN single point (32 atoms, 18 k-points): 12 s on 4 vCPUs (AMD EPYC).", "Our DFT code, r²SCAN relaxation, 2 runs (32 atoms): 13 s (100 k-points, 2 steps) and 19 s (24 k-points, 11 steps) on 16 vCPUs (AMD EPYC).", "Our DFT code, r²SCAN single point with band energies, 3 runs (32 atoms, 24 k-points): from 9 s (bands at 9 k-points) to 13 s (bands at 69 k-points) on 16 vCPUs (AMD EPYC), summing to 33 s.", "Our DFT code, r²SCAN+SOC single point with band energies, 2 runs (32 atoms, 18 k-points): 19 s (bands at 14 k-points) and 32 s (with a search for the band edges over many further k-points) on 16 vCPUs (AMD EPYC).", "Together these used 36 vCPU-minutes."]}}